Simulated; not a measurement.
{"material": "amorphous Si₃₁Al₂₉B₂₇Zr₁₃ oxide", "family": "silicate glasses and oxynitrides", "design": {"base": "Si", "second": "Al", "second_percent": 29, "third": "B", "third_percent": 27, "fourth": "Zr", "fourth_percent": 13, "nitrogen": 0}, "nominal_atomic_percent": {"Al": 10.66, "B": 9.93, "O": 63.24, "Si": 11.4, "Zr": 4.78}, "method": "One cell of this glass, which learned potentials quenched from the melt and DFT then relaxed. One cell's values scatter about the glass's. Springs kept the hot anions from pairing. So fast a quench leaves more disorder than a real glass has, and the composition may really crystallise or unmix. VASP then calculated the cells in r²SCAN+rVV10 at one k-point, without spin. A cell counts as relaxed if no force is over 0.15 eV/Å. A learned potential proposes how the ions follow a strain or a field, and directions in which it slides are pinned. That can leave one cell's modulus a fifth too high. The moduli are Voigt's averages, an upper bound. Neighbours are counted within 1.32 times the cation's usual distance to its three nearest anions, and their means are over the cations. The mean bond length averages each kind of bond's median. The formation energy is from the elements' crystals and molecules, whose runs had their own cutoff and k-meshes, with no correction. The electrons' responses are plain r²SCAN's. The spectrum is of independent electrons on a finer mesh, with the empty bands raised by HSE06's shift. Tauc's line is fitted where α is 30,000 to 200,000 per cm, and no gap is given where it ends well below the cells' lowest transitions. The index is at 633 nm, from ε∞ in a finite field, with that spectrum's dispersion.", "check_against_measurements": {"summary": "Against measurements on dense films and bulk glasses of oxides and oxynitrides, this method's mean error, and its root-mean-square error in a change, were: density 1% low and 5% (45 cases); Young's modulus 18% low and 21% (29 cases); index 1% high and 3% (34 cases); dielectric constant κ 3% low and 37% (76 cases); Tauc gap 13% low and 23% (31 cases, and 1 with no value). Over amorphous materials of all sorts, they were 1% high and 2% for 50 bond lengths, and 1% high and 13% for 53 coordination numbers. No formation energy or thermal conductivity was compared.", "properties": {"density": {"bar": "met", "least_change_taken_as_resolved": "12%"}, "Young's modulus": {"bar": "missed, with an error in a change of 21% (23% among films), against a bar of 11% and 64% for predicting no change", "least_change_taken_as_resolved": "26%"}, "refractive index": {"bar": "missed, with an error in a change of 4.1% among films, against a bar of 3.5% and 19% for predicting no change", "least_change_taken_as_resolved": "7%"}, "dielectric constant κ": {"bar": "missed, with an error in a change of 37% (45% among films), against a bar of 15% and 90% for predicting no change", "least_change_taken_as_resolved": "57%"}, "Tauc gap": {"bar": "missed, with an error in a change of 23%, against a bar of 9% and 39% for predicting no change", "least_change_taken_as_resolved": "26%"}, "mean bond length": {"bar": "missed, with an error in a change of 2.7% among films, against a bar of 2% and 22% for predicting no change", "least_change_taken_as_resolved": "4%"}, "mean coordination number": {"bar": "missed, with an error in a change of 13% (15% among films), against a bar of 10% and 69% for predicting no change", "least_change_taken_as_resolved": "17%"}}}, "atoms_in_the_cell": {"Al": 10, "B": 10, "O": 62, "Si": 12, "Zr": 4}, "density_g_per_cm3": 2.56, "youngs_modulus_gpa": 70.498, "mean_coordination": 3.972, "mean_bond_length_angstrom": 1.689, "formation_energy_ev_per_atom": -2.951, "static_dielectric_constant": 5.584, "refractive_index": 1.568, "tauc_gap_ev": 5.627, "bulk_modulus_gpa": 49.98, "shear_modulus_gpa": 27.867, "electronic_dielectric_constant": 2.421, "hse06_gap_between_levels_at_gamma_ev": 6.037, "failures": [], "structure_from_the_learned_potential": {"cubic_cell_side_angstrom": 11.046, "positions_angstrom": {"Al": [[2.344, 10.779, 2.681], [9.35, 10.677, 6.893], [0.283, 2.26, 2.434], [10.895, 10.153, 3.202], [4.902, 9.725, 1.352], [7.717, 5.773, 0.86], [6.956, 4.531, 6.453], [3.394, 1.08, 0.151], [4.764, 1.569, 8.74], [6.638, 7.319, 5.361]], "B": [[0.659, 0.993, 7.673], [9.322, 8.305, 5.064], [9.208, 5.866, 5.387], [3.082, 3.711, 8.828], [3.618, 2.827, 6.598], [0.743, 0.051, 5.993], [1.76, 4.219, 2.428], [7.52, 5.176, 9.166], [2.119, 3.298, 4.701], [4.312, 0.227, 4.766]], "O": [[6.381, 1.241, 9.105], [3.459, 0.472, 3.763], [9.81, 9.303, 1.673], [6.72, 8.812, 1.872], [6.075, 6.991, 3.801], [3.307, 2.979, 5.269], [6.381, 8.916, 5.946], [8.15, 4.109, 0.908], [2.098, 6.133, 5.946], [7.712, 2.068, 4.155], [8.495, 7.11, 5.225], [0.532, 10.524, 4.858], [0.269, 7.072, 1.896], [1.856, 1.815, 0.166], [9.313, 0.976, 5.835], [6.105, 6.271, 1.271], [3.353, 10.689, 1.223], [4.015, 10.285, 5.658], [2.714, 7.161, 0.21], [4.84, 1.927, 0.623], [8.582, 11.03, 8.353], [9.292, 9.167, 6.038], [5.531, 0.836, 4.934], [5.088, 9.833, 8.069], [7.771, 5.981, 10.09], [2.905, 8.856, 9.258], [6.018, 3.346, 5.675], [0.439, 1.711, 8.745], [5.957, 6.005, 6.376], [10.616, 4.608, 9.99], [1.9, 4.189, 9.372], [4.337, 8.199, 2.208], [4.057, 7.972, 6.53], [8.589, 2.139, 10.082], [10.257, 2.435, 3.769], [0.175, 5.099, 7.492], [1.955, 3.105, 3.33], [7.907, 10.757, 10.811], [8.723, 6.797, 1.845], [2.354, 5.401, 2.644], [10.085, 2.165, 1.0], [3.667, 6.362, 8.825], [1.076, 3.821, 5.385], [0.786, 0.546, 2.459], [7.49, 1.673, 1.434], [3.917, 2.941, 9.488], [0.094, 10.75, 7.295], [1.14, 6.79, 9.23], [1.395, 1.192, 6.496], [8.512, 4.815, 5.76], [0.843, 3.801, 1.514], [5.901, 0.025, 2.096], [10.548, 5.969, 5.184], [3.306, 3.97, 7.43], [1.542, 9.19, 2.82], [3.755, 0.321, 9.596], [7.217, 4.408, 8.214], [5.114, 9.383, 10.701], [9.983, 8.386, 3.853], [4.186, 1.764, 7.118], [9.211, 0.047, 3.317], [5.537, 2.629, 3.045]], "Si": [[9.165, 1.416, 4.317], [5.843, 1.652, 1.802], [8.551, 2.621, 0.605], [7.835, 0.739, 9.523], [9.921, 7.752, 2.22], [4.236, 9.781, 9.443], [2.63, 7.309, 9.67], [5.846, 7.457, 2.303], [4.944, 9.324, 6.538], [0.639, 5.271, 9.02], [0.742, 5.27, 5.989], [6.166, 2.252, 4.511]], "Zr": [[3.868, 6.13, 6.883], [2.216, 7.349, 2.071], [7.968, 10.423, 1.653], [0.363, 2.768, 10.492]]}}, "structure_relaxed_by_dft": {"cubic_cell_side_angstrom": 11.036, "positions_angstrom": {"Al": [[2.337, 10.775, 2.666], [9.353, 10.662, 6.889], [0.289, 2.26, 2.419], [10.89, 10.143, 3.205], [4.904, 9.718, 1.353], [7.709, 5.769, 0.873], [6.961, 4.524, 6.462], [3.392, 1.088, 0.159], [4.748, 1.566, 8.737], [6.639, 7.318, 5.376]], "B": [[0.678, 0.991, 7.663], [9.319, 8.295, 5.051], [9.202, 5.853, 5.364], [3.072, 3.719, 8.814], [3.616, 2.822, 6.585], [0.764, 0.047, 5.984], [1.745, 4.225, 2.427], [7.526, 5.173, 9.178], [2.115, 3.278, 4.686], [4.293, 0.234, 4.757]], "O": [[6.363, 1.229, 9.097], [3.439, 0.483, 3.755], [9.809, 9.301, 1.664], [6.711, 8.802, 1.871], [6.057, 6.994, 3.82], [3.308, 2.971, 5.252], [6.379, 8.922, 5.942], [8.141, 4.101, 0.918], [2.106, 6.119, 5.901], [7.706, 2.06, 4.173], [8.488, 7.104, 5.21], [0.554, 10.511, 4.848], [0.277, 7.063, 1.873], [1.854, 1.821, 0.186], [9.336, 0.98, 5.839], [6.095, 6.252, 1.29], [3.354, 10.679, 1.218], [4.0, 10.271, 5.642], [2.723, 7.148, 0.212], [4.847, 1.919, 0.622], [8.575, 11.023, 8.341], [9.296, 9.158, 6.026], [5.515, 0.842, 4.936], [5.07, 9.83, 8.06], [7.767, 5.984, 10.102], [2.894, 8.847, 9.25], [6.004, 3.351, 5.685], [0.45, 1.712, 8.734], [5.973, 6.003, 6.387], [10.576, 4.593, 9.96], [1.886, 4.193, 9.36], [4.335, 8.2, 2.214], [4.054, 7.959, 6.524], [8.566, 2.133, 10.078], [10.249, 2.443, 3.754], [0.184, 5.108, 7.468], [1.943, 3.091, 3.311], [7.891, 10.743, 10.805], [8.712, 6.791, 1.865], [2.346, 5.4, 2.673], [10.076, 2.152, 0.998], [3.638, 6.342, 8.799], [1.073, 3.805, 5.372], [0.78, 0.547, 2.451], [7.49, 1.663, 1.452], [3.91, 2.947, 9.475], [0.104, 10.739, 7.289], [1.116, 6.79, 9.239], [1.422, 1.187, 6.488], [8.507, 4.804, 5.751], [0.828, 3.82, 1.504], [5.893, 0.022, 2.114], [10.543, 5.959, 5.148], [3.291, 3.968, 7.416], [1.535, 9.19, 2.809], [3.741, 0.327, 9.596], [7.225, 4.407, 8.221], [5.109, 9.38, 10.692], [9.983, 8.381, 3.839], [4.175, 1.757, 7.117], [9.212, 0.045, 3.329], [5.538, 2.638, 3.051]], "Si": [[9.167, 1.421, 4.319], [5.84, 1.649, 1.814], [8.543, 2.613, 0.613], [7.819, 0.733, 9.514], [9.921, 7.748, 2.208], [4.223, 9.776, 9.436], [2.619, 7.297, 9.658], [5.84, 7.448, 2.314], [4.934, 9.318, 6.53], [0.62, 5.271, 9.004], [0.746, 5.262, 5.961], [6.159, 2.257, 4.52]], "Zr": [[3.869, 6.112, 6.854], [2.227, 7.344, 2.078], [7.965, 10.413, 1.663], [0.368, 2.767, 10.474]]}}, "run_times": ["melt and quench on the learned potential PET-MAD-S 1.6 (with VASP's single points, to correct its pressure), 6 runs (98 to 100 atoms): 4,169 to 6,624 s each on 4 vCPUs (AMD EPYC, Intel Xeon).", "r²SCAN+rVV10 relaxation in VASP, 6 runs (98 to 100 atoms): 233 to 608 s each on 16 vCPUs (AMD EPYC, Intel Xeon).", "r²SCAN response to a field in VASP, 4 runs (98 atoms): 1,088 to 1,870 s each on 16 vCPUs (AMD EPYC).", "r²SCAN+rVV10 force constants in VASP, 4 runs (98 atoms): 635 to 759 s each on 16 vCPUs (AMD EPYC, Intel Xeon).", "r²SCAN+rVV10 elastic constants in VASP, 6 runs (98 to 100 atoms): 600 to 1,541 s each on 16 vCPUs (AMD EPYC, Intel Xeon).", "HSE06 levels in VASP, 4 runs (98 atoms): 129 to 199 s each on 16 vCPUs (AMD EPYC, Intel Xeon).", "r²SCAN optical spectrum in VASP, 4 runs (98 atoms): 564 to 701 s each on 16 vCPUs (AMD EPYC).", "r²SCAN response to a field in VASP (again, by damped steps, as the Born charges had missed their sum rule), 3 runs (98 atoms): 1,494 to 2,718 s each on 16 vCPUs (AMD EPYC, Intel Xeon)."]}